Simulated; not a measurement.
{"formula": "Rb4Th2(P2Se6)3", "space_group": "P-1", "property": "point defect", "of": {"defect": "F on Se's site", "site": ["Se", "2i", 0.2734, 0.0296, 0.9793]}, "method": {"name": "HSE06 supercell at one k-point, with the atoms held where r²SCAN+rVV10 left them after a search in PBEsol, and corrected for its size", "program": "VASP 6.6.1, with our DFT code for the band gap and the permittivities, and pydefect 0.10.1 for the correction"}, "notes": ["VASP then ran HSE06 on four of the defect's structures and on the perfect cell, with the atoms held. Those are the states that were stable in r²SCAN or might become so, and the hybrid hasn't tested any other charge. The valence-band top is the perfect cell's highest level, moved by r²SCAN's step from its k-point to the true top, and the gap of 2.3 eV is HSE06's by our DFT code. These values leave out spin–orbit coupling, which hardly changes the ground state's gap.", "Only the nearest neighbours are listed, so longer bonds may be left out.", "The remaining notes are on the crystal's structure and ground state.", "A measured crystal that otherwise matches it is reported with a distortion to a lower symmetry, which the calculated one lacks.", "The gap in r²SCAN+rVV10 is typically 20 to 30% too narrow, by our tests."], "caution": "Some of these results are doubtful; see the notes after them.", "values": {"host_band_gap_eV": 2.33, "stable_charges": [1, -1], "transition_levels": [{"charges": "+1/-1", "above_valence_band_eV": 1.42, "below_conduction_band_eV": 0.92}]}, "structure": {"cell": {"a": 10.3, "b": 10.546, "c": 16.693, "alpha": 90.4, "beta": 107.74, "gamma": 91.85}, "sites": [["Rb", "2i", 0.0239, 0.2521, 0.0321], ["Rb", "2i", 0.2585, 0.3186, 0.3705], ["Rb", "2i", 0.296, 0.8296, 0.6522], ["Rb", "2i", 0.4541, 0.7394, 0.9597], ["Th", "2i", 0.1948, 0.7755, 0.2784], ["Th", "2i", 0.2266, 0.2813, 0.6705], ["P", "2i", 0.0444, 0.9579, 0.7739], ["P", "2i", 0.0704, 0.5764, 0.4906], ["P", "2i", 0.2154, 0.085, 0.8512], ["P", "2i", 0.2739, 0.5695, 0.1218], ["P", "2i", 0.4599, 0.4948, 0.2152], ["P", "2i", 0.4911, 0.9285, 0.4466], ["Se", "2i", 0.0053, 0.9419, 0.351], ["Se", "2i", 0.0126, 0.2454, 0.4858], ["Se", "2i", 0.0313, 0.5647, 0.3518], ["Se", "2i", 0.0996, 0.7644, 0.7789], ["Se", "2i", 0.1105, 0.2711, 0.8271], ["Se", "2i", 0.1139, 0.0019, 0.1673], ["Se", "2i", 0.1237, 0.5171, 0.1871], ["Se", "2i", 0.2448, 0.4886, 0.0001], ["Se", "2i", 0.2734, 0.0296, 0.9793], ["Se", "2i", 0.2725, 0.5155, 0.5657], ["Se", "2i", 0.2945, 0.1129, 0.5379], ["Se", "2i", 0.2959, 0.7768, 0.1279], ["Se", "2i", 0.3574, 0.4507, 0.8195], ["Se", "2i", 0.3692, 0.7668, 0.4687], ["Se", "2i", 0.3741, 0.0831, 0.7886], ["Se", "2i", 0.3789, 0.0112, 0.3269], ["Se", "2i", 0.4181, 0.2947, 0.2186], ["Se", "2i", 0.468, 0.6175, 0.3277]], "relaxed_in": "r²SCAN+rVV10", "starting_structure": "a measured one from the Crystallography Open Database"}, "ground_state": {"method": "r²SCAN+rVV10", "program": "our DFT code", "energy_above_hull_meV_per_atom": 0, "magnetic_order": "none"}, "notes_on_the_results": {"notes": ["Charges from +1 to −1 were calculated, in a supercell of 60 atoms whose images lie 10.3 Å apart. There, at one mean-value k-point, away from Γ, VASP relaxed 13 defect structures with PBEsol, and then, with r²SCAN+rVV10, the best at each charge that the defect held. A relaxation stops, often at its first step in the second functional, once it is predicted to gain under 4 meV more in the first or 8 meV in the second, and that gain is counted. One that runs out of steps may have up to 50 meV left. The size correction (after Kumagai and Oba) uses a static permittivity of 9.2 to 11.9 by axis. Of three sites it is on the one that is lowest at a charge of +1, by 0.47 and 0.49 eV in PBEsol. Its other charges were started only there, and on another site its levels may differ. Of the 36 sites that Se has, only three were calculated.", "As the Fermi level rises through the gap, the defect's charge goes from +1 to −1. (+1/−1) lies 1.42 eV above the valence-band top and 0.92 eV below the conduction-band bottom. It takes more than one electron at once (negative U), and there the charge 0 lies 0.46 eV higher.", "Counting from the valence-band top, the study from r²SCAN+rVV10's energies, in the same gap, has (+1/−1) at 1.31 eV.", "At a charge of +1, it has 1 P at 1.61 Å, where Se had 1 P at 2.13 Å, and lies 0.8 Å off the site. At a charge of −1, it has 1 P at 1.73 Å, where Se had 1 P at 2.13 Å, and lies 1.6 Å off the site.", "Much of the conduction-band bottom lies on Th, whose 5f levels r²SCAN+rVV10 misplaces, so the defect's levels are less sure than usual.", "The remaining notes are on the crystal's structure and ground state.", "The crystal's relaxation began in space group P1 with 60 atoms in the primitive cell, and ended within 0.03 Å of the higher symmetry of space group P-1."], "on_the_method": {"known_error": "Twenty donors' levels were 0.13 eV from measured ones on average, but the eight deeper than 0.1 eV were 0.3 off and the worst 1.2."}}, "run_times": {"this_property": ["Our DFT code, r²SCAN single point (60 atoms, 9 k-points): 5 s on one H100 GPU.", "Our DFT code, r²SCAN single point (60 atoms, 24 k-points): 73 s on 16 vCPUs (Intel Xeon).", "Our DFT code, r²SCAN single point with band energies, 4 runs (60 atoms): from 32 s (12 k-points, bands at 4 k-points) to 3.4 min (9 k-points, bands at 15 k-points) on 16 vCPUs (AMD EPYC), summing to 7.5 min.", "Our DFT code, HSE06 single point with band energies (60 atoms, 4 k-points, bands at 3 k-points): 37 min on 32 vCPUs (AMD EPYC).", "Our DFT code, r²SCAN DFPT Γ-point phonons, permittivity and Born charges with their ground state (60 atoms, 12 k-points, further k-points of its own for the field's response): 35 s on one H100 GPU.", "pydefect, finite-size charge corrections, 28 runs: 2 to 5 s each on 4 vCPUs, summing to 73 s.", "Its runs, timed or not, include those on the perfect crystal, and the semilocal search for the defect's structures."]}}